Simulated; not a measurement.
{"formula": "C6H9NO5S", "space_group": "P2_1", "property": "orbital make-up of the electronic states", "method": {"name": "r²SCAN+rVV10, with Löwdin's projections of the states", "program": "our DFT code", "known_error": "In our tests on 61 crystals, our DFT code and VASP agreed within 0.05 eV on a centre and 1 point on a share nine times in ten, but another choice of orbitals often changes a share by 10 to 60% of itself, and typically moves a centre by 0.1 eV, or by 0.3 for an early metal's d and 0.7 for a metal's p."}, "notes": ["Our DFT code projects the states on free atoms' orbitals, made orthogonal by Löwdin's method, and our own script averages over energy, so counts and shares are approximate.", "A shell's centre is the mean energy of the middle 80% of its filled states, over all its element's atoms, and its marks are the means around their 10% and 90% points. Its count includes its share of the bonds, so a formally empty shell has one too.", "Energies are from the valence-band top, and states are counted down to −12 eV. A shell may have gaps between its marks, so its centre is a mean and needn't be a level. Weight in a distant band can pull a mark far out, and the centre too.", "The shares of the highest filled and the lowest empty state are means over any states that are degenerate with them. Those within 0.3 eV can differ, since a flatter band nearby can outweigh that state.", "The rest of the states lies in shells that aren't named, such as most elements' outer s, or in no orbital, as between the atoms.", "The remaining notes are on the crystal's structure and ground state.", "In a crystal of molecules, the gap in r²SCAN+rVV10 was typically 35 to 45% narrower than by G₀W₀ in our tests."], "caution": "Some of these results are doubtful; see the notes after them.", "structure": {"cell": {"a": 7.166, "b": 5.679, "c": 9.857, "beta": 99.15}, "sites": [["C", "2a", 0.1607, -0.0158, 0.3602], ["C", "2a", 0.178, 0, 0.5022], ["C", "2a", 0.2293, 0.1648, 0.2871], ["C", "2a", 0.2636, 0.1976, 0.5691], ["C", "2a", 0.3129, 0.3626, 0.3529], ["C", "2a", 0.3299, 0.38, 0.4948], ["H", "2a", 0.0937, 0.8317, 0.3069], ["H", "2a", 0.0848, 0.0743, 0.0967], ["H", "2a", 0.1269, 0.86, 0.5615], ["H", "2a", 0.2076, 1.0201, 0.8103], ["H", "2a", 0.2271, 0.2994, 0.0893], ["H", "2a", 0.3254, 0.3642, 0.7439], ["H", "2a", 0.3193, 0.0299, 0.113], ["H", "2a", 0.3682, 0.5002, 0.294], ["H", "2a", 0.3958, 0.5331, 0.5479], ["O", "2a", 0.1589, 0.5113, 0.9493], ["O", "2a", 0.1503, 0.9081, 0.8708], ["O", "2a", 0.2827, 0.206, 0.7083], ["O", "2a", 0.3742, 0.6352, 0.7941], ["O", "2a", 0.4238, 0.768, 0.0323], ["N", "2a", 0.2161, 0.141, 0.1389], ["S", "2a", 0.288, 0.6939, 0.9147]], "relaxed_in": "r²SCAN+rVV10", "starting_structure": "a measured one from the Crystallography Open Database"}, "values": {"filled_shells": {"C 2p": {"electrons_per_atom": 2.8, "centre_eV": -4.71, "lower_mark_eV": -9.5, "upper_mark_eV": -0.6}, "H 1s": {"electrons_per_atom": 0.5, "centre_eV": -6.84, "lower_mark_eV": -10.3, "upper_mark_eV": -3.4}, "O 2p": {"electrons_per_atom": 4.8, "centre_eV": -4.03, "lower_mark_eV": -8.5, "upper_mark_eV": -1.3}, "N 2p": {"electrons_per_atom": 3.9, "centre_eV": -7.76, "lower_mark_eV": -9.5, "upper_mark_eV": -4.4}, "S 3p": {"electrons_per_atom": 1.3, "centre_eV": -7.0, "lower_mark_eV": -9.9, "upper_mark_eV": -4.4}}, "shares_within_0.3_eV_of_the_valence_band_top_percent": {"C 2p": 73, "O 2p": 24, "H 1s": 1, "N 2p": 1, "the rest": 1}, "shares_within_0.3_eV_of_the_conduction_band_bottom_percent": {"C 2p": 90, "H 1s": 1, "the rest": 8}, "shares_of_the_highest_filled_state_percent": {"C 2p": 71, "O 2p": 26, "H 1s": 1, "N 2p": 1, "the rest": 1}, "shares_of_the_lowest_empty_state_percent": {"C 2p": 90, "H 1s": 1, "the rest": 8}}, "ground_state": {"method": "r²SCAN+rVV10", "program": "our DFT code", "energy_above_hull_meV_per_atom": 155, "magnetic_order": "none"}, "notes_on_the_results": {"notes": ["What a shell has below the lowest energy that is counted, as in the 2s bands of N, O and F, is left out, so its count can be short. That limit may run through a band here, so the marks and centres of H 1s may depend on it.", "The remaining notes are on the crystal's structure and ground state.", "Its volume ends 6% smaller than in the measured structure from which it began. The calculation leaves out thermal and zero-point expansion."]}, "run_times": {"this_property": ["Our DFT code, r²SCAN+rVV10 single point with density of states (44 atoms, 60 k-points, 480-point k-mesh for the density of states): 3.0 min on 16 vCPUs (Intel Xeon)."]}}